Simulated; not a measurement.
{"formula": "Zr3AsN", "space_group": "Cmcm", "property": "surface energy and work function", "of": {"face": "(0 0 1)", "termination": "half a plane of ZrAs, with Zr at 1.67 Å beneath it as cut"}, "method": {"name": "r²SCAN on a slab", "program": "dft", "known_error": "In our r²SCAN tests, work functions were 0.2 eV too low on average and up to 0.7 (37 faces of 16 crystals), and five elements' mean surface energies within 21% of measurement; compounds' are untested."}, "notes": ["The surface stress is rough: in our test on one face of a metal, it went from 0.8 to 1.9 N/m with the mesh and the thickness.", "The cut leaves half of one plane on each side, and a face that ends in a whole plane can have very different values.", "The cut breaks 25.6 Zr–Zr (3.22 to 3.34 Å), 15.3 Zr–As (2.78 to 2.89 Å) and 5.1 Zr–N (2.23 Å) bonds per nm², for the two new faces together.", "The slab is bare and stoichiometric. A learned potential (PET-OMat) chose its cut and starting positions, from which r²SCAN relaxed it. A reconstruction may have been missed, and no other thickness was tried."], "structure": {"cell": {"a": 3.5, "b": 11.176, "c": 8.537}, "sites": [["Zr", "4c", 0, 0.0588, 0.25], ["Zr", "8f", 0, 0.3683, 0.0543], ["As", "4c", 0, 0.7457, 0.25], ["N", "4a", 0, 0, 0]], "relaxed_in": "r²SCAN", "starting_structure": "a calculated one from the Alexandria database", "slab": {"atoms": 40, "thickness_A": 17.1, "surface_cell": {"a": 3.5, "b": 11.18, "gamma": 90.0}}}, "values": {"surface_energy_J_per_m2": 2.07, "work_function_eV": 3.78, "tensile_surface_stress_averaged_over_directions_N_per_m": 1.9, "outer_atoms_move_out_from_slab_middle_A": {"Zr": -0.15, "As": -0.12}}, "ground_state": {"method": "r²SCAN", "program": "dft", "energy_above_hull_meV_per_atom": 0, "magnetic_order": "none"}, "notes_on_the_results": {"notes": ["Another cut of this face gives 1.99 J/m², as the mean of its two sides."]}, "run_times": {"this_property": ["The learned potential PET-OMat, first guess at the structure, which DFT may not use (10 atoms): 14 s on 4 vCPUs (AMD EPYC).", "The learned potential PET-OMat, screening and relaxations of candidate slabs, 3 runs (at most 112 atoms): from 23 s (1 face) to 3.5 min (13 faces) on 16 vCPUs, summing to 4.4 min.", "r²SCAN relaxation in a fixed cell, 4 runs (cell with vacuum): from 35 s (60 atoms, 20 k-points, 6 steps) to 90 s (40 atoms, 44 k-points, 5 steps) on 16 vCPUs, summing to 3.6 min.", "r²SCAN single point, 8 runs: from 17 s (10 atoms, 1,456 k-points) to 99 s (20 atoms, 256 k-points, cell with vacuum) on 16 vCPUs, summing to 5.5 min.", "Together these used 3.6 vCPU-hours.", "These runs were for 4 cuts of its faces together."]}}